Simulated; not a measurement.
{"reaction": "Mg(thd)2 + HF → MgF(thd) + Hthd", "what": "Exchange of thd in bis(2,2,6,6-tetramethyl-3,5-heptanedionato)magnesium with HF, in the gas", "ligands": {"thd": "2,2,6,6-tetramethyl-3,5-heptanedionato"}, "about": "Each species is calculated as one uncharged molecule in vacuum, in its lowest form found, whatever its form in a real solid, liquid or vapour. Molecules are chosen to fill series, and some have never been made.", "series": ["Exchange of X in MgX2 with HF, in the gas", "Exchange of thd in Mg(thd)2 with a co-reactant, in the gas"], "method": {"program": "The DFT code, in Gaussian basis sets, with all electrons and scalar relativity (X2C).", "structures": "Shapes, conformers and spins were searched with the learned potential OrbMol-v2. The lowest few of each spin were then relaxed in PBE0-D3(BJ), which also gave the harmonic vibrations. That used x2c-TZVPPall on C and H, and the energies' basis on other atoms.", "energies": "Single points on those structures, each with a search for lower electronic states, in x2c-TZVPPall (quadruple zeta from K on) with added diffuse functions, and with no counterpoise correction. Open shells are unrestricted, and so is a singlet where that lowers it. Each species has the spin that is lowest in ωB97M-V, which is the main method. ωB97M(2) is a double hybrid.", "thermal_terms": "An ideal gas at 1 bar, of rigid rotors with PBE0-D3(BJ)'s unscaled harmonic vibrations. The entropy of modes under about 100 cm⁻¹ is damped by Grimme's formula. Only one conformer counts, so entropies and free energies of floppy molecules are rough. All the methods share these terms, and the spin–orbit shift.", "charges_and_bond_orders": "Intrinsic charges and spin populations come from the DFT code's own form of intrinsic atomic orbitals, and bond orders are Wiberg–Mayer indices in similar orbitals.", "spin_orbit_coupling": "Only degenerate radicals' first-order lowering is counted, from their PBE0 orbitals, or for a free atom from the DFT code's built-in PBE atom."}, "check_against_measurements": "This reaction counts as unchecked, as the check had too few cases like it. On 30 measured exchange enthalpies (nearly all the mean, per ligand, of replacing all of a centre's halides, methyls or hydrides with HF or water), ωB97M-V is off by a mean of 5 kJ/mol (11%), and passes the marks that were set beforehand.", "check_of_the_search": "Of 139 random reactions that were searched again, with 2.5 times the effort and other random starts, 0 of 263 species and 2 of 32 saddles came out over 4 kJ/mol lower. The largest fall in a barrier was 41 kJ/mol (13%). The reaction enthalpies moved by a mean of 0.1 kJ/mol (0.04%). That leaves out 1 whose repeat hadn't ended.", "products_less_reactants": {"enthalpy_at_298_K_kJ_per_mol": {"ωB97M-V": 71.8, "PBE0-D3(BJ)": 70.4, "r²SCAN-D4": 70.5, "ωB97M(2)": 72.9}, "agreement": "The 4 values agree on its sign. They span 2 kJ/mol, or 3% of ωB97M-V's.", "its_parts_kJ_per_mol": {"ωB97M-V electronic energy": 70.1, "spin–orbit shift": 0.0, "PBE0-D3(BJ) zero-point energy": 7.0, "heating to 298 K": -5.3}, "PBE0-D3(BJ)_entropy_at_298_K_J_per_mol_K": 62, "ωB97M-V_Gibbs_energy_at_1_bar_kJ_per_mol": {"298 K": 53, "500 K": 39, "700 K": 25}, "D3(BJ)_dispersion's_part_of_PBE0's_value_kJ_per_mol": 10.9}, "barrier": {"path": "One step, in the reactant's spin, in which one molecule of the co-reactant binds to the centre, and passes a hydrogen to the leaving ligand's donor atom. No other mechanism was searched, and one may be faster. Any complex of the two reactants isn't calculated here. Where a Lewis acid meets a base such as NH3 or H2O, the barrier from their complex can be higher by 100 kJ/mol or more.", "no_result": "In 32 tries the learned potential OrbMol-v2 found no saddle point that joins these reactants and products. That doesn't show that there is none."}, "species": [{"species": "Mg(thd)2", "name": "bis(2,2,6,6-tetramethyl-3,5-heptanedionato)magnesium", "formula": "C22H38MgO4", "spin": "singlet", "starts_relaxed": {"by the learned potential": 72, "by DFT, until clearly higher": 2}, "in_PBE0-D3(BJ)": {"bonds_to_the_centre": [{"ligand": "thd", "count": 2, "binds": "by 2 of its 2 possible donor atoms", "distances_Å": {"Mg–O": [1.936, 1.936]}, "sum_of_those_bonds'_orders": 0.32, "ligand's_intrinsic_charge_e": -0.83}], "angles_degrees": {"O–Mg–O": [92, 119]}, "centre's_charge_e": {"intrinsic": 1.66, "Bader": 1.77}, "dipole_moment_D": 0.0, "highest_filled_level_eV": -6.61, "orbital_gap_eV": 5.38, "zero_point_energy_kJ_per_mol": 1485.6, "entropy_at_298_K_J_per_mol_K": 810, "strongest_harmonic_infrared_bands_[cm⁻¹,km/mol]": [[1496, 1006], [1566, 1057], [1633, 1099], [3046, 290], [3120, 314]], "atoms_Å": "Mg 0.000 0.000 0.000; C -1.667 0.379 5.167; C -1.761 0.935 3.753; C -1.325 2.403 3.757; C -3.209 0.835 3.265; C -0.885 0.202 2.737; O -0.952 0.652 1.555; C -0.086 -0.881 3.127; C 0.747 -1.613 2.270; C 1.580 -2.781 2.797; C 1.409 -3.042 4.287; C 1.164 -4.029 2.014; C 3.050 -2.464 2.505; O 0.880 -1.382 1.032; H -2.320 0.957 5.825; H -1.988 -0.663 5.217; H -0.653 0.448 5.565; H -0.296 2.506 4.107; H -1.392 2.826 2.755; H -1.970 2.978 4.425; H -3.304 1.234 2.256; H -3.863 1.402 3.930; H -3.549 -0.203 3.258; H -0.114 -1.172 4.161; H 0.378 -3.294 4.540; H 1.714 -2.183 4.888; H 2.036 -3.888 4.579; H 1.781 -4.878 2.315; H 0.119 -4.284 2.208; H 1.285 -3.870 0.943; H 3.200 -2.281 1.441; H 3.677 -3.304 2.808; H 3.377 -1.580 3.056; C -1.597 -2.188 -3.784; C -1.821 -0.673 -3.780; C -3.248 -0.371 -3.311; C -1.631 -0.133 -5.191; C -0.866 -0.072 -2.750; O -1.011 -0.511 -1.571; C 0.085 0.886 -3.125; C 1.002 1.491 -2.256; C 2.001 2.529 -2.767; C 1.888 2.814 -4.258; C 1.757 3.822 -1.985; C 3.405 2.003 -2.457; O 1.083 1.242 -1.016; H -1.736 -2.600 -2.785; H -0.587 -2.433 -4.121; H -2.306 -2.665 -4.463; H -3.439 0.704 -3.305; H -3.966 -0.839 -3.987; H -3.412 -0.756 -2.305; H -2.350 -0.612 -5.860; H -1.801 0.944 -5.240; H -0.632 -0.344 -5.576; H 0.113 1.180 -4.159; H 2.633 3.562 -4.539; H 2.075 1.922 -4.859; H 0.906 3.211 -4.524; H 2.494 4.574 -2.275; H 0.763 4.224 -2.191; H 1.841 3.645 -0.913; H 3.610 1.082 -3.008; H 3.514 1.799 -1.393; H 4.151 2.746 -2.750"}}, {"species": "HF", "name": "hydrogen fluoride", "formula": "HF", "smiles": "F", "spin": "singlet"}, {"species": "MgF(thd)", "name": "fluoro(2,2,6,6-tetramethyl-3,5-heptanedionato)magnesium", "formula": "C11H19FMgO2", "spin": "singlet", "starts_relaxed": {"by the learned potential": 40, "by DFT, until clearly higher": 2}, "in_PBE0-D3(BJ)": {"bonds_to_the_centre": [{"ligand": "F", "count": 1, "distances_Å": {"Mg–F": 1.762}, "bond_order": 0.23, "relaxed_force_constant_N_per_m": 314, "ligand's_intrinsic_charge_e": -0.9}, {"ligand": "thd", "count": 1, "binds": "by 2 of its 2 possible donor atoms", "distances_Å": {"Mg–O": [1.917, 1.917]}, "sum_of_those_bonds'_orders": 0.34, "ligand's_intrinsic_charge_e": -0.82}], "angles_degrees": {"F–Mg–O": [133, 134], "O–Mg–O": [93]}, "centre's_charge_e": {"intrinsic": 1.73, "Bader": 1.77}, "dipole_moment_D": 5.72, "highest_filled_level_eV": -7.17, "orbital_gap_eV": 5.49, "zero_point_energy_kJ_per_mol": 748.8, "entropy_at_298_K_J_per_mol_K": 547, "strongest_harmonic_infrared_bands_[cm⁻¹,km/mol]": [[765, 219], [1466, 407], [1487, 242], [1567, 622], [1632, 409]], "atoms_Å": "Mg 0.000 0.000 0.000; F -0.838 1.363 0.737; C 1.752 -2.985 -4.171; C 0.982 -1.751 -3.722; C 1.647 -0.499 -4.304; C -0.461 -1.842 -4.229; C 0.924 -1.575 -2.208; O 0.283 -0.550 -1.814; C 1.541 -2.494 -1.350; C 1.541 -2.416 0.048; C 2.244 -3.471 0.895; C 3.297 -2.751 1.744; C 1.191 -4.097 1.815; C 2.917 -4.567 0.081; O 0.974 -1.491 0.711; H 1.746 -3.035 -5.261; H 2.795 -2.953 -3.849; H 1.301 -3.905 -3.796; H 1.656 -0.561 -5.394; H 1.105 0.399 -4.010; H 2.680 -0.408 -3.961; H -1.032 -0.962 -3.935; H -0.464 -1.912 -5.319; H -0.961 -2.729 -3.833; H 2.054 -3.323 -1.800; H 4.065 -2.296 1.114; H 3.785 -3.467 2.408; H 2.839 -1.970 2.349; H 0.426 -4.621 1.237; H 0.704 -3.335 2.422; H 1.667 -4.821 2.480; H 2.200 -5.124 -0.525; H 3.394 -5.277 0.760; H 3.692 -4.169 -0.577"}}, {"species": "Hthd", "name": "2,2,6,6-tetramethyl-3,5-heptanedione (enol)", "formula": "C11H20O2", "smiles": "CC(C)(C)C(=O)/C=C(\\O)C(C)(C)C", "spin": "singlet"}], "run_times": ["search over shapes, conformers and spins, with the learned potential OrbMol-v2, 4 runs (2 to 65 atoms): 10 to 1,086 s each on 4 vCPUs (AMD EPYC).", "PBE0-D3(BJ) relaxations and vibrations, in the DFT code (65 atoms): 1,349 s on 32 vCPUs (Intel Xeon).", "single points in four functionals, with PBE0's charges and bond orders, in the DFT code (65 atoms): 654 s on 32 vCPUs (Intel Xeon).", "PBE0-D3(BJ) relaxations and vibrations, in the DFT code (2 atoms): 4 s on 4 vCPUs (AMD EPYC).", "single points in four functionals, with PBE0's charges and bond orders, in the DFT code (2 atoms): 9 s on 4 vCPUs (AMD EPYC).", "PBE0-D3(BJ) relaxations and vibrations, in the DFT code, 2 runs (33 to 34 atoms): 122 to 390 s each on 16 vCPUs (AMD EPYC).", "single points in four functionals, with PBE0's charges and bond orders, in the DFT code, 2 runs (33 to 34 atoms): 116 to 181 s each on 16 vCPUs (AMD EPYC).", "search for the saddle point, with the learned potential OrbMol-v2 (67 atoms): 4,635 s on 4 vCPUs (AMD EPYC)."]}